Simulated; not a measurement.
{"formula": "K2PaSe3", "space_group": "C2/m", "property": "altermagnetism and spin splitting", "method": {"name": "r²SCAN+rVV10", "program": "dft", "known_error": "Its classing of a given order agreed with a second analysis for all 137 antiferromagnets in our tests, so it is as sure as the calculated order and structure."}, "notes": ["The values leave out spin–orbit coupling.", "The remaining notes are on the crystal's structure and ground state.", "Few compounds of Pa have been made, so a missing competing phase is likelier than usual.", "A partly filled 5f shell has several states in r²SCAN, and a calculation can end in one that is up to 0.1 eV per atom above the lowest, with another gap and another ranking of the magnetic orders.", "The moments on protactinium are the spins alone, without the orbital moment, which opposes the spin and is usually as large or larger. The real moments on protactinium, and their order, may be quite different, or they may vanish.", "r²SCAN puts the filled 5f levels of protactinium too high and the empty ones too low, so the real gap may be much wider than r²SCAN's.", "With spin–orbit coupling a gap in r²SCAN+rVV10 is usually too narrow, so it needn't be nearer the real one than the gap without.", "r²SCAN+rVV10 can choose the wrong magnetic order, or give one to a crystal that really has none."], "values": {"is_altermagnet": false, "largest_spin_moment_within_a_sphere_μB": 0.99}, "structure": {"cell": {"a": 7.573, "b": 13.102, "c": 7.931, "beta": 108.7}, "sites": [["K", "2a", 0, 0, 0], ["K", "2d", 0, 0.5, 0.5], ["K", "4g", 0, 0.3448, 0], ["Pa", "4h", 0, 0.1679, 0.5], ["Se", "4i", 0.2048, 0, 0.7111], ["Se", "8j", 0.2434, 0.1839, 0.2851]], "relaxed_in": "r²SCAN+rVV10", "starting_structure": "a calculated one from the Alexandria database"}, "ground_state": {"method": "r²SCAN+rVV10", "program": "dft", "energy_above_hull_meV_per_atom": 0, "magnetic_order": "antiferromagnetic"}, "notes_on_the_results": {"notes": ["In the calculated order, spins are opposed in all of the Pa–Pa pairs at 4.36 Å and in all at 4.40 Å. The real crystal's pattern can be another.", "It isn't an altermagnet, since an inversion takes one spin's atoms to the other's, which makes the two spins' bands the same at every k-point. None of the orders that were searched is one."]}}